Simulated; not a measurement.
{"formula": "FeRhIr", "space_group": "I4mm", "property": "Mössbauer parameters", "of": {"nucleus": "193Ir"}, "method": {"name": "r²SCAN", "program": "dft", "known_error": "These runs use the DFT code's usual PAW data, as the ground state did."}, "notes": ["The hyperfine field rests on the calculated magnetic order, leaves out its orbital and dipolar parts, which can be as large, and isn't given as a value. It has hardly been tested at this nucleus, and may be several times off.", "Spin–orbit coupling is left out, which can move the gradients at and beside Ir. In our tests it moved some heavy elements' by next to nothing, and Bi's in Bi₂Se₃ by over half.", "The gradients are those of the magnetic state, whose order, uneven filling of the orbitals or slight distortion can give a site a gradient or an asymmetry that the structure's symmetry forbids.", "The remaining notes are on the crystal's structure and ground state.", "r²SCAN puts the magnetic metals Cr, Fe and Co too low in energy beside many of their compounds, so one that has been made can seem unstable, most of all where that element is among its competing phases.", "r²SCAN can give a metal moments that are too large, or that the real one lacks, and can choose the wrong order."], "values": {"sites": {"Ir": {"isomer_shift_mm_per_s": 0.53, "quadrupole_splitting_mm_per_s": 0.62, "Vzz_1e21_V_per_m2": 3.97, "asymmetry": 0.28, "Vzz_axis": "along c", "contact_hyperfine_field_T": null}}}, "structure": {"cell": {"a": 2.721, "c": 10.856}, "sites": [["Fe", "2a", 0, 0, 0], ["Rh", "2a", 0, 0, 0.337], ["Ir", "2a", 0, 0, 0.6595]], "relaxed_in": "r²SCAN", "starting_structure": "a calculated one from the Alexandria database"}, "ground_state": {"method": "r²SCAN", "program": "dft", "energy_above_hull_meV_per_atom": 84, "magnetic_order": "antiferromagnetic"}, "notes_on_the_results": {"notes": ["The parameters are for atoms at rest. Velocities are for the γ ray of 73 keV. The splitting has the sign of eQVzz, for the ground level's tabulated quadrupole moment Q of +751 mb (Stone, IAEA, INDC(NDS)-0833, 2021).", "At Ir the calculation gives a contact hyperfine field of size 11.2 T.", "By Löwdin's projections in the DFT code, Ir's d orbitals hold 7.97 electrons, and dxy + dx²−y² − (dxz + dyz)/2 − dz² is −0.08, with z along the axis of Vzz. These counts move charge from anions to cations, so they compare only between sites with like neighbours, and to about 0.03 electron. A positive imbalance makes Vzz more positive, but uneven p orbitals, which aren't counted, often outweigh it.", "The isomer shift is against Ir metal, from the density at the nucleus by a straight line that is fitted to the measured shifts of 7 sites. So few sites make the known error itself unsure, and five of them are complex ions, which we calculated in salts of our own choice."]}, "run_times": {"this_property": ["r²SCAN single point with electric field gradients (6 atoms, 4,992 k-points, spin-polarised): 52 s on 16 vCPUs (Intel Xeon).", "r²SCAN single point with electric field gradients on a coarser k-mesh as a check (6 atoms, 2,304 k-points, spin-polarised): 1.9 min on 4 vCPUs (Intel Xeon).", "r²SCAN single point (6 atoms, 1,200 k-points, spin-polarised): 29 s on 16 vCPUs (Intel Xeon).", "Together these used 29 vCPU-minutes."]}}